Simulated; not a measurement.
{"formula": "BaCe(CO3)2F", "space_group": "R-3m", "property": "surface energy and band edges", "of": {"face": "(0 0 0 1)", "termination": "half a plane of Ba, with F at 0.65 Å beneath it as cut"}, "method": {"name": "r²SCAN+U (U = 1 eV on Ce) on a slab, with HSE06 for the band edges that are marked so", "program": "dft", "known_error": "Magnets with a gap are untested, and on ten faces of other crystals ionisation energies were on average 0.8 eV too low in r²SCAN and 0.4 eV off in HSE06, and up to 1.7 and 1.1 too low. No slab in those tests had a U."}, "notes": ["The slab was started in the crystal's magnetic order, and no other was tried at the face.", "The moments are sizes, for each element's outermost atoms, however deep those lie. Each is within a sphere whose radius is about 0.4 of its atom's shortest bond, so a change in that bond at the face changes the value by that alone.", "The cut leaves half of one plane on each side, and a face that ends in a whole plane can have very different values.", "The cut breaks 13.4 Ba–F (3.00 Å) and 13.4 Ba–O (2.82 Å) bonds per nm², for the two new faces together.", "The slab is bare and stoichiometric. A learned potential (PET-OMat) chose its cut and starting positions, from which r²SCAN+U relaxed it, with its middle held. A reconstruction may have been missed.", "The remaining notes are on the crystal's structure and ground state.", "In our tests on UO₂, CeO₂ and CeF₃, the gap in r²SCAN+U was about 1 to 3 eV too narrow (against the measured gaps in Chen and Kaltsoyannis, J. Phys. Chem. C 126, 11426, 2022; Lukens et al., Chemical Science, 2023; and Itoh et al., Journal of Luminescence, 2009).", "r²SCAN+U can choose the wrong magnetic order, or give one to a crystal that really has none."], "caution": "Some of these results are doubtful; see the notes after them.", "values": {"surface_energy_J_per_m2": 0.69, "ionisation_energy_eV": 2.35, "electron_affinity_eV": 0.4, "ionisation_energy_hse06_eV": 3.6, "electron_affinity_hse06_eV": -0.97, "tensile_surface_stress_averaged_over_directions_N_per_m": -0.4, "outer_atoms_move_out_from_slab_middle_A": {"Ba": -0.29}, "moment_within_spheres_of_topmost_atoms_μB": {"Ce": 0.95}, "their_moment_within_spheres_in_the_crystal_μB": {"Ce": 0.94}}, "structure": {"cell": {"a": 5.078, "c": 38.152}, "sites": [["Ba", "3a", 0, 0, 0], ["Ba", "3b", 0, 0, 0.5], ["Ce", "6c", 0, 0, 0.2449], ["C", "6c", 0, 0, 0.1075], ["C", "6c", 0, 0, 0.3734], ["O", "18h", 0.1459, 0.8541, 0.3727], ["O", "18h", 0.1457, 0.8543, 0.1066], ["F", "6c", 0, 0, 0.1837]], "relaxed_in": "r²SCAN+U (U = 1 eV on Ce)", "starting_structure": "a measured one from the Crystallography Open Database", "slab": {"atoms": 88, "thickness_A": 25.4, "surface_cell": {"a": 5.08, "b": 8.8, "gamma": 90.0}}}, "ground_state": {"method": "r²SCAN+U", "program": "dft", "energy_above_hull_meV_per_atom": 2, "magnetic_order": "ferromagnetic", "kind_of_order_is_decided_in_this_method": false}, "notes_on_the_results": {"notes": ["In HSE06 the crystal and the slab may have their open shells in different states, so its band edges are less sure.", "In the slab's middle, the orbitals that have a U started from the crystal's own filling. Near its faces they went on from a thinner slab's, which had started from that too. The free atoms were slightly shaken. Some or all of the outer Ce ions ended in another filling than the crystal's. The outer ions' other fillings weren't searched, and one may lie lower.", "Another cut of this face, which the learned potential puts about as low or lower, wasn't calculated to the end or failed a check.", "The remaining notes are on the crystal's structure and ground state.", "The magnetic order is undecided, since the lowest states are too close to rank with confidence."]}, "run_times": {"this_property": ["The learned potential PET-OMat, first guess at the structure, which DFT may not use (22 atoms): 12 s on 4 vCPUs (AMD EPYC).", "The learned potential PET-OMat, screening and relaxations of candidate slabs, 4 runs: from 2.2 min (at most 96 atoms, 1 face) to 9.8 min (at most 96 atoms, 9 faces) on 16 vCPUs (AMD EPYC), summing to 23 min.", "r²SCAN+U relaxation in a fixed cell, with its SCF unconverged, 4 runs (spin-polarised): from 24 min (66 atoms, 8 k-points, cell with vacuum) to 30 min (88 atoms, 4 k-points, cell with vacuum) on 16 vCPUs (Intel Xeon), summing to 1.7 h.", "r²SCAN+U relaxation in a fixed cell, with its SCF unconverged, 2 runs (110 atoms, 8 k-points, spin-polarised, cell with vacuum, 6 steps): 95 min to 3.3 h each on 32 vCPUs (Intel Xeon).", "r²SCAN+U relaxation in a fixed cell, 4 runs (spin-polarised): from 25 min (44 atoms, 24 k-points, 6 steps) to 2.0 h (88 atoms, 4 k-points, cell with vacuum, 13 steps) on 32 vCPUs, summing to 5.6 h.", "r²SCAN+U relaxation in a fixed cell, 6 runs (spin-polarised): from 5.9 min (22 atoms, 56 k-points, 5 steps) to 45 min (88 atoms, 8 k-points, cell with vacuum, 7 steps) on 16 vCPUs (Intel Xeon), summing to 2.1 h.", "r²SCAN+U single point, 2 runs (22 atoms, spin-polarised): 94 s (64 k-points) and 1.7 min (56 k-points) on 4 vCPUs (Intel Xeon).", "r²SCAN+U single point, 10 runs (spin-polarised): from 63 s (44 atoms, 24 k-points) to 11 min (88 atoms, 12 k-points, cell with vacuum) on 16 vCPUs (Intel Xeon), summing to 54 min.", "r²SCAN+U single point with band energies (88 atoms, 12 k-points, bands at 29 k-points, spin-polarised, cell with vacuum): 30 min on 32 vCPUs (Intel Xeon).", "r²SCAN+U single point with band energies (22 atoms, 32 k-points, bands at 1 k-point, spin-polarised): 32 s on 4 vCPUs (Intel Xeon).", "HSE06 single point with band energies (22 atoms, 32 k-points, bands at 1 k-point, spin-polarised): 2.9 min on 16 vCPUs (AMD EPYC).", "HSE06 single point (44 atoms, 6 k-points, spin-polarised, cell with vacuum): 94 min on 16 vCPUs (Intel Xeon).", "r²SCAN+U relaxation in a fixed cell, out of memory (110 atoms, 8 k-points, spin-polarised, cell with vacuum): 12 s on 32 vCPUs (Intel Xeon).", "Together these used 459 vCPU-hours.", "These runs were for 5 cuts of its faces together."]}}